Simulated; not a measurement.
{"formula": "ScPtSb", "space_group": "F-43m", "property": "point defect", "of": {"defect": "Te on Sb's site"}, "method": {"name": "r²SCAN supercell at one k-point, searched from several starting structures in PBEsol, corrected for its size, and set against HSE06's band edges", "program": "VASP 6.6.1, with our DFT code for the band edges and the permittivity, and pydefect 0.10.1 for the correction", "known_error": "Twenty donors' levels were 0.15 eV from measured ones on average, but the seven deeper than 0.1 eV were 0.4 off and the worst 1.4; formation energies were 0.5 eV off for Schottky and Frenkel pairs, nearly all in halides, and a like calculation of neutral oxygen vacancies was 0.8 eV off."}, "notes": ["Charges from +1 to −1 were calculated, in a supercell of 48 atoms whose images lie 11.0 Å apart. There, at one mean-value k-point, away from Γ, VASP relaxed eight defect structures with PBEsol, and then, with r²SCAN, the best at each charge that the defect held. A relaxation stops, often at its first step in the second functional, once it is predicted to gain under 4 meV more in the first or 8 meV in the second, and that gain is counted. One that runs out of steps may have up to 50 meV left. The size correction (after Kumagai and Oba) uses a static permittivity of 18.7.", "Only the nearest neighbours are listed, so longer bonds may be left out.", "The remaining notes are on the crystal's structure and ground state.", "With spin–orbit coupling a gap in r²SCAN is usually too narrow, so it needn't be nearer the real one than the gap without."], "caution": "Some of these results are doubtful; see the notes after them.", "structure": {"cell": {"a": 6.352}, "sites": [["Sc", "4a", 0, 0, 0], ["Pt", "4c", 0.25, 0.25, 0.25], ["Sb", "4b", 0.5, 0.5, 0.5]], "relaxed_in": "r²SCAN", "starting_structure": "a calculated one from the Materials Project"}, "values": {"host_band_gap_eV": 0.94, "stable_charges": [1, 0], "further_charges_may_be_stable": true, "transition_levels": [{"charges": "+1/0", "above_valence_band_eV": 0.9, "below_conduction_band_eV": 0.04, "kind": "shallow donor"}], "formation_energy_with_fermi_level_at_valence_band_top_eV": {"+1": 0.39, "0": 1.28}, "formation_energy_with_fermi_level_in_mid_gap_eV": 0.85, "growth_for_these_energies": {"favours_the_defect": "most", "chemical_potentials_from_elements_at_0_K_eV": {"Te": -0.5, "Sb": -0.53}, "in_equilibrium_with": ["solid ScPt₃ from the Materials Project", "solid Sc₂Te₃ from the Materials Project"]}}, "ground_state": {"method": "r²SCAN", "program": "our DFT code", "energy_above_hull_meV_per_atom": 0, "magnetic_order": "none"}, "notes_on_the_results": {"notes": ["Aligned by the mean electrostatic potential, HSE06's valence-band top lies 0.06 eV below r²SCAN's, and its conduction-band bottom 0.12 eV above r²SCAN's, whose gap is 0.76 eV with the supercell's settings. These values leave out spin–orbit coupling, which narrows the ground state's gap by 0.16 eV. Unless it is said below, a deep level stays put while those edges move, so its depth changes by that edge's shift.", "The level (+1/0) is shallow: no deeper state of its electron was found by a search that began in PBEsol, and a hydrogen-like model with a calculated band mass of 1.1 free-electron masses binds it by roughly 0.044 eV.", "At a charge of +1, it has 4 Pt at 2.77 Å and 6 Sc at 3.20 Å, where Sb had 4 Pt at 2.75 Å and 6 Sc at 3.18 Å.", "This method can miss carriers that trap themselves on low-spin Co in its oxides, so it may miss one on Pt here, and a shallow level may in truth be deep. At a charge of −1 the extra electrons spread widely from each of the search's usual starting structures that settled in PBEsol, whose conduction band lies too low. So four distorted starting structures were relaxed again at a k-point where that band lies 0.34 eV higher. None gave a settled structure with those electrons localised in the gap. A DX centre isn't ruled out.", "The remaining notes are on the crystal's structure and ground state.", "Without spin–orbit coupling, a narrow gap in r²SCAN of a compound of Sb, Te, Hg or Tl can be too wide as well as too narrow."]}, "run_times": {"this_property": ["Our DFT code, r²SCAN single point (3 atoms, 5×5×5 k-mesh): 4 s on 4 vCPUs (Intel Xeon).", "Our DFT code, HSE06 single point (3 atoms, 6×6×6 k-mesh): 6 s on 16 vCPUs (AMD EPYC).", "Our DFT code, r²SCAN single point with band energies (3 atoms, 7×7×7 k-mesh, bands at 4 k-points): 6 s on 4 vCPUs (AMD EPYC).", "Our DFT code, r²SCAN DFPT Γ-point phonons, permittivity and Born charges with their ground state (3 atoms, 7×7×7 k-mesh, further k-points of its own for the field's response): 21 s on 4 vCPUs (Intel Xeon).", "pydefect, finite-size charge corrections, 7 runs: 1 to 2 s each on 4 vCPUs (AMD EPYC), summing to 11 s.", "Its runs, timed or not, include those on the perfect crystal, and any on an element, but not those behind its hull of competing phases."]}}